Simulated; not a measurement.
{"material": "monolayer InSe on Cu(110)", "family": "contacts to monolayer semiconductors", "design": {"channel": "InSe", "contact": "Cu", "face": "(110)"}, "system": "monolayer InSe on Cu(110)", "channel": "InSe", "contact": "Cu", "contact_structure": "fcc", "contact_face": "(110)", "method": "One unstrained sheet on a slab of the contact, relaxed in r²SCAN+rVV10 by our DFT code, with 0.1 eV of Gaussian smearing, from a structure that the learned potential PET-MAD had chosen and relaxed. The Fermi level and the electrostatic potential are from r²SCAN+rVV10 single points in our DFT code. The work of separation is from r²SCAN+rVV10 single points on the whole and its two parts, in our DFT code. The free sheet's HSE06 band edges, from our DFT code, with corrections for spin–orbit coupling and the k-mesh from r²SCAN+rVV10 in VASP 6.6.1 (our patched build), are placed by the electrostatic potential at the sheet's innermost atoms. The values are the cells' weighted mean. The sheet can shift the work function even of this contact's underside, so that is taken from a single point on each bare slab, with the contact's atoms left in place, in r²SCAN+rVV10 in our DFT code. The change in the vacuum level is counted from that bare underside too, so it includes any change that the sheet makes by moving the contact's top atoms.", "check_against_measurements": {"summary": "Against published spectra of 18 monolayers on clean conductors (such as those of Bruix et al.), hole barriers were 0.20 eV off (root mean square, and 0.64 at worst), and the change from one channel to another 0.13 eV off, while three monolayer transistors' electron barriers (Xing et al. and Liu et al.) were 0.16 to 0.63 eV under the calculated ones. The change from one contact to another is much less sure: in those spectra it was 0.23 eV off, no better than predicting no change (0.20), and in devices, mostly of thicker flakes that were calculated as one sheet, it was 0.34 eV off against 0.42, a gain that rests on one laboratory's series, with only 5 of 14 large calculated changes measured at half their size or more. One more measured contact gave no result, as its relaxation didn't settle. A later comparison, with one spectrum each of MoSSe, WSSe, PtTe₂, phosphorene, arsenene and PbI₂ (such as that of Sakano et al.), was worse: their hole barriers were 0.38 eV off (0.73 for phosphorene), and a change of channel 0.41 eV, against 0.73 for predicting none. Beyond those, only the dichalcogenides of Mo and W, PtSe₂, InSe and GaSe were compared. The other properties, the metallic compounds and most of the other contacts weren't.", "properties": {"electron barrier": {"bar": "missed, with an error of 0.23 eV in a change of contact in spectra, against 0.20 for predicting no change, though it met the bar in devices and, over all the spectra, for a change of channel", "least_change_taken_as_resolved": "0.45 eV"}, "hole barrier": {"bar": "missed, with an error of 0.23 eV in a change of contact in spectra, against 0.20 for predicting no change, though it met the bar in devices and, over all the spectra, for a change of channel", "least_change_taken_as_resolved": "0.45 eV"}}, "failed": {"a barrier's change between two contacts, against spectra": "an error in a change of 0.23 eV, against a bar of 0.40 and 0.20 for predicting no change, though it beat that against devices"}}, "limits": "This is an ideal, clean and static contact to an undoped sheet, unlike a metal that is evaporated straight onto one. The free sheet's edges are moved rigidly, which leaves out the contact's screening of the gap and the mixing of their states. Barriers read from transistors can be far lower. Only pure Fe, Co and Ni have spin, and no charge density wave is looked for, though a contact's free top layer can relax into one. A thin slab's work function and the change in its vacuum level swing with its thickness, and the sheet can settle differently on each slab. Here the two slabs' changes are 0.14 eV apart (3.2% of the work function).", "caution": "Some of these results are doubtful; see the notes after them.", "definitions": "The electron barrier is the sheet's conduction edge less the Fermi level, and the hole barrier the Fermi level less its valence edge. The spacing is between the two facing planes of atoms. The work of separation parts the two without letting either relax.", "free_sheet": {"structure": "GaSe type", "lattice_A": [4.007, 4.007], "ionisation_energy_eV": 6.473, "electron_affinity_eV": 4.061}, "values": {"electron_barrier_eV": 0.143, "hole_barrier_eV": 2.269, "work_function_of_slab_underside_eV": 4.459, "vacuum_level_change_on_adding_sheet_eV": -0.151, "rigid_work_of_separation_J_per_m2": 0.928, "spacing_between_outer_planes_A": 2.306}, "cells": [{"contact_thickness": "7 planes", "contact_strains": [-0.0054, -0.0255], "area_A2": 69.53, "weight": 0.5, "values": {"electron_barrier_eV": 0.131, "hole_barrier_eV": 2.281, "work_function_of_slab_underside_eV": 4.358, "vacuum_level_change_on_adding_sheet_eV": -0.078, "rigid_work_of_separation_J_per_m2": 0.926, "spacing_between_outer_planes_A": 2.319}, "largest_force_eV_per_A": 0.007, "structure_from_learned_potential": {"cell_A": [[0.0, 6.941, 0.0], [-10.018, -3.47, 0.0], [0.0, 0.0, 29.373]], "symbols": ["In", "In", "Se", "Se", "In", "In", "Se", "Se", "In", "In", "Se", "Se", "In", "In", "Se", "Se", "In", "In", "Se", "Se", "Cu", "Cu", "Cu", "Cu", "Cu", "Cu", "Cu", "Cu", "Cu", "Cu", "Cu", "Cu", "Cu", "Cu", "Cu", "Cu", "Cu", "Cu", "Cu", "Cu", "Cu", "Cu", "Cu", "Cu", "Cu", "Cu", "Cu", "Cu", "Cu", "Cu", "Cu", "Cu", "Cu", "Cu", "Cu", "Cu", "Cu", "Cu", "Cu", "Cu", "Cu", "Cu", "Cu", "Cu", "Cu", "Cu", "Cu", "Cu", "Cu", "Cu", "Cu", "Cu", "Cu", "Cu", "Cu", "Cu"], "positions_A": [[-14.547, 1.309, 21.096], [-14.563, 1.205, 18.276], [-14.546, 3.624, 22.362], [-14.521, 3.511, 16.936], [-10.511, 1.308, 21.095], [-10.483, 1.204, 18.275], [-10.512, 3.624, 22.36], [-10.524, 3.511, 16.935], [-12.53, 4.774, 21.106], [-12.523, 4.672, 18.295], [-12.529, 7.096, 22.358], [-12.523, 6.992, 16.99], [-6.529, 1.32, 21.074], [-6.538, 1.202, 18.243], [-6.526, 3.618, 22.373], [-6.498, 3.489, 16.839], [-8.511, 4.79, 21.073], [-8.49, 4.671, 18.241], [-8.514, 7.088, 22.372], [-8.526, 6.959, 16.84], [0.014, 3.464, 14.595], [-0.012, 0.002, 14.586], [-2.509, 3.47, 14.605], [-2.509, -0.006, 14.582], [-5.032, 3.463, 14.595], [-5.007, 0.002, 14.587], [-7.513, 3.468, 14.582], [-7.524, -0.003, 14.582], [-8.772, 1.749, 13.344], [-8.769, -1.75, 13.339], [-1.256, 5.195, 13.351], [-1.258, 1.746, 13.351], [-3.762, 5.195, 13.351], [-3.759, 1.745, 13.351], [-6.264, -1.721, 13.344], [-6.266, 1.721, 13.339], [-7.513, 3.47, 12.074], [-7.513, 0.0, 12.074], [-10.018, -3.47, 12.074], [-10.018, 0.0, 12.074], [-2.504, 0.0, 12.074], [-2.504, 3.47, 12.074], [-5.009, 0.0, 12.074], [-5.009, 3.47, 12.074], [-6.261, -1.735, 10.771], [-6.261, 1.735, 10.771], [-8.766, -1.735, 10.771], [-8.766, 1.735, 10.771], [-1.252, 1.735, 10.771], [-1.252, 5.205, 10.771], [-3.757, 1.735, 10.771], [-3.757, 5.205, 10.771], [-5.009, 0.0, 9.508], [-5.009, 3.47, 9.508], [-7.513, 0.0, 9.508], [-7.513, 3.47, 9.508], [0.0, 3.47, 9.508], [0.0, 6.941, 9.508], [-2.504, 3.47, 9.508], [-2.504, 0.0, 9.508], [-3.757, 1.735, 8.18], [-3.757, 5.205, 8.18], [-6.261, 1.735, 8.18], [-6.261, -1.735, 8.18], [-8.766, 1.735, 8.18], [-8.766, -1.735, 8.18], [-1.252, 5.205, 8.18], [-1.252, 1.735, 8.18], [-2.504, 3.47, 7.0], [-2.504, 0.0, 7.0], [-5.009, 3.47, 7.0], [-5.009, 0.0, 7.0], [-7.513, 3.47, 7.0], [-7.513, 0.0, 7.0], [0.0, 0.0, 7.0], [0.0, 3.47, 7.0]]}, "structure_after_dft": {"cell_A": [[0.0, 6.941, 0.0], [-10.018, -3.47, 0.0], [0.0, 0.0, 29.373]], "symbols": ["In", "In", "Se", "Se", "In", "In", "Se", "Se", "In", "In", "Se", "Se", "In", "In", "Se", "Se", "In", "In", "Se", "Se", "Cu", "Cu", "Cu", "Cu", "Cu", "Cu", "Cu", "Cu", "Cu", "Cu", "Cu", "Cu", "Cu", "Cu", "Cu", "Cu", "Cu", "Cu", "Cu", "Cu", "Cu", "Cu", "Cu", "Cu", "Cu", "Cu", "Cu", "Cu", "Cu", "Cu", "Cu", "Cu", "Cu", "Cu", "Cu", "Cu", "Cu", "Cu", "Cu", "Cu", "Cu", "Cu", "Cu", "Cu", "Cu", "Cu", "Cu", "Cu", "Cu", "Cu", "Cu", "Cu", "Cu", "Cu", "Cu", "Cu"], "positions_A": [[-14.549, 1.182, 21.07], [-14.574, 1.25, 18.274], [-14.545, 3.503, 22.328], [-14.541, 3.557, 16.946], [-10.516, 1.182, 21.072], [-10.475, 1.253, 18.275], [-10.521, 3.503, 22.331], [-10.509, 3.56, 16.946], [-12.532, 4.648, 21.068], [-12.525, 4.72, 18.276], [-12.533, 6.969, 22.327], [-12.525, 7.045, 16.992], [-6.532, 1.194, 21.05], [-6.566, 1.26, 18.24], [-6.53, 3.499, 22.343], [-6.494, 3.531, 16.819], [-8.518, 4.664, 21.052], [-8.463, 4.73, 18.241], [-8.517, 6.969, 22.345], [-8.538, 7.003, 16.82], [0.014, 3.468, 14.59], [-0.014, 0.002, 14.591], [-2.505, 3.475, 14.606], [-2.504, -0.005, 14.56], [-5.024, 3.466, 14.59], [-4.995, 0.004, 14.591], [-7.514, 3.472, 14.577], [-7.513, -0.0, 14.578], [-8.768, 1.75, 13.351], [-8.767, -1.748, 13.346], [-1.251, 5.194, 13.352], [-1.254, 1.748, 13.356], [-3.758, 5.194, 13.354], [-3.756, 1.748, 13.355], [-6.259, -1.72, 13.351], [-6.26, 1.722, 13.346], [-7.513, 3.47, 12.074], [-7.513, 0.0, 12.074], [-10.018, -3.47, 12.074], [-10.018, 0.0, 12.074], [-2.504, 0.0, 12.074], [-2.504, 3.47, 12.074], [-5.009, 0.0, 12.074], [-5.009, 3.47, 12.074], [-6.261, -1.735, 10.776], [-6.261, 1.735, 10.776], [-8.766, -1.735, 10.776], [-8.766, 1.735, 10.776], [-1.252, 1.735, 10.776], [-1.252, 5.205, 10.776], [-3.757, 1.735, 10.776], [-3.757, 5.205, 10.776], [-5.009, 0.0, 9.514], [-5.009, 3.47, 9.514], [-7.513, 0.0, 9.514], [-7.513, 3.47, 9.514], [0.0, 3.47, 9.514], [0.0, 6.941, 9.514], [-2.504, 3.47, 9.514], [-2.504, 0.0, 9.514], [-3.757, 1.735, 8.192], [-3.757, 5.205, 8.192], [-6.261, 1.735, 8.192], [-6.261, -1.735, 8.192], [-8.766, 1.735, 8.192], [-8.766, -1.735, 8.192], [-1.252, 5.205, 8.192], [-1.252, 1.735, 8.192], [-2.504, 3.47, 7.01], [-2.504, 0.0, 7.01], [-5.009, 3.47, 7.01], [-5.009, 0.0, 7.01], [-7.513, 3.47, 7.01], [-7.513, 0.0, 7.01], [0.0, 0.0, 7.01], [0.0, 3.47, 7.01]]}}, {"contact_thickness": "8 planes", "contact_strains": [-0.0054, -0.0255], "area_A2": 69.53, "weight": 0.5, "values": {"electron_barrier_eV": 0.154, "hole_barrier_eV": 2.258, "work_function_of_slab_underside_eV": 4.561, "vacuum_level_change_on_adding_sheet_eV": -0.223, "rigid_work_of_separation_J_per_m2": 0.931, "spacing_between_outer_planes_A": 2.293}, "largest_force_eV_per_A": 0.014, "structure_from_learned_potential": {"cell_A": [[0.0, 6.941, 0.0], [-10.018, -3.47, 0.0], [0.0, 0.0, 30.661]], "symbols": ["In", "In", "Se", "Se", "In", "In", "Se", "Se", "In", "In", "Se", "Se", "In", "In", "Se", "Se", "In", "In", "Se", "Se", "Cu", "Cu", "Cu", "Cu", "Cu", "Cu", "Cu", "Cu", "Cu", "Cu", "Cu", "Cu", "Cu", "Cu", "Cu", "Cu", "Cu", "Cu", "Cu", "Cu", "Cu", "Cu", "Cu", "Cu", "Cu", "Cu", "Cu", "Cu", "Cu", "Cu", "Cu", "Cu", "Cu", "Cu", "Cu", "Cu", "Cu", "Cu", "Cu", "Cu", "Cu", "Cu", "Cu", "Cu", "Cu", "Cu", "Cu", "Cu", "Cu", "Cu", "Cu", "Cu", "Cu", "Cu", "Cu", "Cu", "Cu", "Cu", "Cu", "Cu", "Cu", "Cu", "Cu", "Cu"], "positions_A": [[-13.431, 4.738, 22.366], [-13.396, 4.678, 19.534], [-13.43, 7.042, 23.658], [-13.45, 6.968, 18.141], [-9.448, 4.735, 22.385], [-9.472, 4.686, 19.561], [-9.45, 7.047, 23.661], [-9.413, 6.988, 18.213], [-11.442, 8.211, 22.36], [-11.451, 8.144, 19.526], [-11.443, 10.509, 23.66], [-11.418, 10.429, 18.115], [-5.415, 4.732, 22.393], [-5.385, 4.691, 19.572], [-5.414, 7.05, 23.66], [-5.427, 7.002, 18.245], [-7.434, 8.2, 22.41], [-7.432, 8.166, 19.594], [-7.433, 10.526, 23.658], [-7.424, 10.48, 18.282], [0.004, 3.473, 15.877], [-0.022, -0.006, 15.885], [-2.512, 3.469, 15.867], [-2.502, -0.003, 15.873], [-4.99, 3.464, 15.883], [-5.021, 0.005, 15.882], [-7.512, 3.472, 15.897], [-7.522, -0.005, 15.871], [-8.766, 1.749, 14.639], [-8.769, -1.749, 14.639], [-1.254, 5.191, 14.624], [-1.252, 1.75, 14.63], [-3.762, 5.222, 14.633], [-3.759, 1.719, 14.628], [-6.262, -1.743, 14.642], [-6.265, 1.744, 14.641], [-7.513, 3.47, 13.361], [-7.513, 0.0, 13.361], [-10.018, -3.47, 13.361], [-10.018, 0.0, 13.361], [-2.504, 0.0, 13.361], [-2.504, 3.47, 13.361], [-5.009, 0.0, 13.361], [-5.009, 3.47, 13.361], [-6.261, -1.735, 12.061], [-6.261, 1.735, 12.061], [-8.766, -1.735, 12.061], [-8.766, 1.735, 12.061], [-1.252, 1.735, 12.061], [-1.252, 5.205, 12.061], [-3.757, 1.735, 12.061], [-3.757, 5.205, 12.061], [-5.009, 0.0, 10.785], [-5.009, 3.47, 10.785], [-7.513, 0.0, 10.785], [-7.513, 3.47, 10.785], [0.0, 3.47, 10.785], [0.0, 6.941, 10.785], [-2.504, 3.47, 10.785], [-2.504, 0.0, 10.785], [-3.757, 1.735, 9.505], [-3.757, 5.205, 9.505], [-6.261, 1.735, 9.505], [-6.261, -1.735, 9.505], [-8.766, 1.735, 9.505], [-8.766, -1.735, 9.505], [-1.252, 5.205, 9.505], [-1.252, 1.735, 9.505], [-2.504, 3.47, 8.187], [-2.504, 0.0, 8.187], [-5.009, 3.47, 8.187], [-5.009, 0.0, 8.187], [-7.513, 3.47, 8.187], [-7.513, 0.0, 8.187], [0.0, 0.0, 8.187], [0.0, 3.47, 8.187], [-1.252, 5.205, 7.0], [-1.252, 1.735, 7.0], [-3.757, 5.205, 7.0], [-3.757, 1.735, 7.0], [-6.261, -1.735, 7.0], [-6.261, 1.735, 7.0], [-8.766, -1.735, 7.0], [-8.766, 1.735, 7.0]]}, "structure_after_dft": {"cell_A": [[0.0, 6.941, 0.0], [-10.018, -3.47, 0.0], [0.0, 0.0, 30.661]], "symbols": ["In", "In", "Se", "Se", "In", "In", "Se", "Se", "In", "In", "Se", "Se", "In", "In", "Se", "Se", "In", "In", "Se", "Se", "Cu", "Cu", "Cu", "Cu", "Cu", "Cu", "Cu", "Cu", "Cu", "Cu", "Cu", "Cu", "Cu", "Cu", "Cu", "Cu", "Cu", "Cu", "Cu", "Cu", "Cu", "Cu", "Cu", "Cu", "Cu", "Cu", "Cu", "Cu", "Cu", "Cu", "Cu", "Cu", "Cu", "Cu", "Cu", "Cu", "Cu", "Cu", "Cu", "Cu", "Cu", "Cu", "Cu", "Cu", "Cu", "Cu", "Cu", "Cu", "Cu", "Cu", "Cu", "Cu", "Cu", "Cu", "Cu", "Cu", "Cu", "Cu", "Cu", "Cu", "Cu", "Cu", "Cu", "Cu"], "positions_A": [[-13.442, 4.692, 22.326], [-13.374, 4.722, 19.505], [-13.441, 7.0, 23.615], [-13.468, 7.0, 18.083], [-9.458, 4.682, 22.341], [-9.487, 4.723, 19.532], [-9.454, 7.003, 23.599], [-9.432, 7.022, 18.173], [-11.456, 8.166, 22.315], [-11.475, 8.194, 19.491], [-11.453, 10.467, 23.617], [-11.413, 10.464, 18.048], [-5.425, 4.679, 22.346], [-5.387, 4.722, 19.542], [-5.431, 7.001, 23.601], [-5.411, 7.03, 18.208], [-7.443, 8.146, 22.339], [-7.432, 8.19, 19.538], [-7.442, 10.466, 23.599], [-7.433, 10.516, 18.242], [0.014, 3.473, 15.854], [-0.012, -0.003, 15.867], [-2.502, 3.47, 15.845], [-2.506, 0.0, 15.851], [-4.991, 3.468, 15.867], [-5.023, 0.002, 15.862], [-7.508, 3.476, 15.876], [-7.518, -0.004, 15.843], [-8.764, 1.75, 14.64], [-8.766, -1.748, 14.636], [-1.25, 5.195, 14.63], [-1.25, 1.748, 14.636], [-3.759, 5.219, 14.637], [-3.758, 1.723, 14.631], [-6.259, -1.743, 14.639], [-6.262, 1.745, 14.642], [-7.513, 3.47, 13.353], [-7.513, 0.0, 13.353], [-10.018, -3.47, 13.353], [-10.018, 0.0, 13.353], [-2.504, 0.0, 13.353], [-2.504, 3.47, 13.353], [-5.009, 0.0, 13.353], [-5.009, 3.47, 13.353], [-6.261, -1.735, 12.07], [-6.261, 1.735, 12.07], [-8.766, -1.735, 12.07], [-8.766, 1.735, 12.07], [-1.252, 1.735, 12.07], [-1.252, 5.205, 12.07], [-3.757, 1.735, 12.07], [-3.757, 5.205, 12.07], [-5.009, 0.0, 10.797], [-5.009, 3.47, 10.797], [-7.513, 0.0, 10.797], [-7.513, 3.47, 10.797], [0.0, 3.47, 10.797], [0.0, 6.941, 10.797], [-2.504, 3.47, 10.797], [-2.504, 0.0, 10.797], [-3.757, 1.735, 9.526], [-3.757, 5.205, 9.526], [-6.261, 1.735, 9.526], [-6.261, -1.735, 9.526], [-8.766, 1.735, 9.526], [-8.766, -1.735, 9.526], [-1.252, 5.205, 9.526], [-1.252, 1.735, 9.526], [-2.504, 3.47, 8.211], [-2.504, 0.0, 8.211], [-5.009, 3.47, 8.211], [-5.009, 0.0, 8.211], [-7.513, 3.47, 8.211], [-7.513, 0.0, 8.211], [0.0, 0.0, 8.211], [0.0, 3.47, 8.211], [-1.252, 5.205, 7.034], [-1.252, 1.735, 7.034], [-3.757, 5.205, 7.034], [-3.757, 1.735, 7.034], [-6.261, -1.735, 7.034], [-6.261, 1.735, 7.034], [-8.766, -1.735, 7.034], [-8.766, 1.735, 7.034]]}}], "notes_on_the_results": {"notes": ["in the slab's own method the sheet's conduction edge lies at +0.00 eV from the Fermi level, so with 0.1 eV of smearing electrons enter that band and hold the Fermi level there; the electron barrier uses HSE06's edge with its spin–orbit shift, which lies at +0.15 eV from that one", "some of the sheet's atoms lie about a bond's length from the contact's, so mixed states may lie in its gap"]}, "run_times": ["starting structure from the learned potential PET-MAD, 2 runs (76 to 84 atoms): 46 s each on 16 vCPUs (Intel Xeon).", "r²SCAN+rVV10 relaxation in our DFT code, 2 runs (76 to 84 atoms): 983 to 1,047 s each on 16 vCPUs (AMD EPYC, Intel Xeon).", "r²SCAN+rVV10 single point in our DFT code, 2 runs (76 to 84 atoms): 147 to 160 s each on 60 vCPUs (AMD EPYC, Intel Xeon).", "r²SCAN+rVV10 single points on the whole and its two parts in our DFT code, 2 runs (76 to 84 atoms): 469 to 1,116 s each on 16 vCPUs (Intel Xeon).", "single point in r²SCAN+rVV10, in our DFT code, 2 runs (56 to 64 atoms): 116 to 207 s each on 16 vCPUs (AMD EPYC, Intel Xeon)."]}